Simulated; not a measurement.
{"step": "N(CH3)2* → CH3NCH2* + H*", "face": "CsCl-type RuSi(110)", "about": "Part of a network of reactions for the thermal atomic layer deposition of RuSi on itself. The slab was cut from the crystal at rev-vdW-DF2's lattice (a = 2.931 Å), and is 6.3 Å thick, with its lowest 50% of atoms held and Ru and Si outermost. In rev-vdW-DF2 it had the lowest surface energy of 8 endings of 5 low-index faces that aren't polar, each in its smallest cell, at chemical potentials midway between those of the film's equilibria with its two neighbouring solids. In rev-vdW-DF2's tests of this slab with Cl, CO and an adatom, a finer k-mesh than the energies' moved an energy of adsorption by up to 0.03 eV (1.5%), a wider cell (where the site was the same) by 0.02 eV (1.1%), and more held layers by 0.04 eV (2.2%), where the percentages are of those energies' mean size. The film is taken to be this form of the crystal, though it may grow in another, or be amorphous.", "method": "Plane-wave PAW DFT in our DFT code. rev-vdW-DF2 made the structures and vibrations, from starts that learned potentials proposed, and r²SCAN+rVV10, optB88-vdW and RPBE are single points on those structures. optB88-vdW is close kin to rev-vdW-DF2, so their agreement shows little, and RPBE has no dispersion, so it binds large fragments too weakly. A star marks what is adsorbed. Each fragment is alone in its cell on a clean face, where a film that grows is crowded and rough. Energies are electronic, with no zero-point energy unless they say so. The slab is Ru32Si32, with its lowest 32 atoms held, in a cell of 0.97 nm² by 22.5 Å, with a dipole correction. Its k-mesh is 2×2 shifted for structures and 3×3 for energies, which are extrapolated from a Gaussian smearing of 0.2 eV. Each energy had a search for lower electronic states. rev-vdW-DF2's also tested for a magnet, and the other methods have spin only where it found one. Wavenumbers are with the slab held still, so by the reduced mass the stretch of a bond to one of its atoms is too low, by up to about half where that atom is much the lighter. Reactants and products are each at their lowest found, and apart, from runs that aren't among those timed here. Atoms count as bonded within 1.22 times the sum of their covalent radii plus 0.1 Å, and hollows of different stacking aren't told apart.", "search": "The learned potential PET-MAD began 18 scans and 40 guesses with the bonds half made, and refined the lowest, which it also tried at 24 other places. Another learned potential climbed from 32 copies of the lowest tops. DFT tried 2 of the lowest paths, and a lower one may exist. Moves between sites and conformers are taken to be faster than the step. One calculator jumped between all these structures, which is the likely cause of any warning on its trajectory's energy.", "known_errors": ["Against 15 barriers of small molecules on Ru, Rh, Ir and NiAl, derived from measurements (three are those of functionals that match molecular beams, one of them RPBE), the mean absolute error was 0.41 eV (46% of the mean size) in rev-vdW-DF2, 0.50 (55%) in r²SCAN+rVV10, 0.35 (39%) in optB88-vdW and 0.16 (18%) in RPBE. On average rev-vdW-DF2 put the 7 from the gas 0.56 eV (77%) too low, the 5 splittings on the surface 0.29 eV (31%) too low and the 3 recombinations 0.28 eV (22%) too high. In rev-vdW-DF2, 29 differences between them of over 0.2 eV (0.87 on average) were 58% off, and 86% had the right sign. So rev-vdW-DF2 missed our pass mark (0.2 eV and 25%, with differences under 50% off and 85% right in sign). RPBE met it. Trends between faces are barely tested. No measured case had a halogen, a precursor or a large ligand, or was on Mo or a silicide.", "A random 162 steps were searched again on PET-MAD alone, about three times as hard and from another seed. In rev-vdW-DF2 its top was over 0.1 eV lower (about 14% of a typical barrier) in 24, and that much higher in 11. Only 10 of the lower ones were converged saddles that lead to the products, and those were at most 0.5 eV lower.", "As a test of the program alone, VASP made r²SCAN+rVV10 single points on the same structures for 1099 steps of smaller fragments without spin. Its barriers differed from our DFT code's by a mean 0.004 eV (0.6% of their mean size), and by at most 0.03."], "outcome": "The top is a saddle that was converged on DFT's forces, with a negative curvature along its mode. DFT relaxations from its two sides gave the structures before and after it. Those could stop at 0.05 eV/Å, so either may be a shelf and no true minimum.", "top_above_the_reactants_eV": {"rev-vdW-DF2": 0.7, "r²SCAN+rVV10": 0.69, "optB88-vdW": 0.87, "RPBE": 0.89, "range": "0.20 eV, 25% of their mean size (0.18 eV without RPBE)"}, "reaction_energy_eV": {"rev-vdW-DF2": 0.12, "r²SCAN+rVV10": 0.13, "optB88-vdW": 0.24, "RPBE": 0.3, "range": "0.18 eV, 91% of their mean size (0.12 eV without RPBE)", "signs": "agree"}, "rates": {"about": "By transition-state theory, at kT/h over the highest in free energy of the top and the two sides, with no tunnelling, diffusion or count of equivalent paths. Where two fragments meet, a constant is per site, and is to be multiplied by both coverages. The adsorbate's atoms vibrate harmonically on a rigid slab, with imaginary modes and those under 50 cm⁻¹ raised to that, which understates the entropy of what is loosely bound.", "°C": [200, 300, 400], "forward": {"rev-vdW-DF2_zero_point_change_to_the_top_eV": -0.13, "rev-vdW-DF2_prefactor_over_the_top_at_300_°C_per_s": "3.0e+12", "log10_rate_constant_per_s": {"rev-vdW-DF2": [6.3, 7.4, 8.2], "r²SCAN+rVV10": [6.5, 7.6, 8.3], "optB88-vdW": [4.6, 6.0, 7.0], "RPBE": [4.4, 5.8, 6.9], "range": [2.1, 1.8, 1.4], "range_without_RPBE": [1.9, 1.6, 1.3]}}, "backward": {"rev-vdW-DF2_zero_point_change_to_the_top_eV": 0.01, "rev-vdW-DF2_prefactor_over_the_top_at_300_°C_per_s": "5.7e+12", "log10_rate_constant_per_s": {"rev-vdW-DF2": [6.5, 7.6, 8.4], "r²SCAN+rVV10": [6.7, 7.8, 8.5], "optB88-vdW": [5.9, 7.1, 8.0], "RPBE": [6.4, 7.6, 8.3], "range": [0.8, 0.7, 0.5], "range_without_RPBE": [0.8, 0.7, 0.5]}}}, "in_rev-vdW-DF2": {"apart": {"N(CH3)2*": "N to 1 Ru and 1 Si", "CH3NCH2*": "C to 1 Ru; N to 1 Ru and 1 Si", "H*": "H to 1 Ru"}, "along_the_path": {"before": {"eV_against_the_top_on_the_structures_mesh": -0.68, "parting_C1–H2_Å": 1.11, "bonded": "N to 1 Ru and 1 Si"}, "top": {"eV_against_the_top_on_the_structures_mesh": 0.0, "parting_C1–H2_Å": 1.55, "bonded": "C to 1 Ru; H to 1 Ru; N to 1 Ru and 1 Si"}, "after": {"eV_against_the_top_on_the_structures_mesh": -0.25, "parting_C1–H2_Å": 2.34, "bonded": "C to 1 Ru; H to 1 Ru and 1 Si; N to 1 Ru and 1 Si"}}, "at_the_top": {"bonds_to_the_slab_Å": {"C1–Ru(s)": [2.25], "H2–Ru(s)": [1.63], "N5–Si(s)": [1.86], "N5–Ru(s)": [2.25]}, "own_bonds_Å": {"C1–H3": 1.1, "C1–H4": 1.1, "C1–N5": 1.47, "N5–C6": 1.48, "C6–H7": 1.1, "C6–H8": 1.1, "C6–H9": 1.1}, "bader_charge_e": -0.74, "bader_charges_e": {"C1": 0.16, "H2": -0.0, "H3": 0.02, "H4": 0.02, "N5": -1.29, "C6": 0.29, "H7": 0.01, "H8": 0.02, "H9": 0.03}, "work_function_eV": {"clean": 5.14, "with_it": 4.35}, "d_band_centre_of_the_bonded_atoms_when_clean_eV": -1.33, "largest_move_of_a_slab_atom_Å": 0.21, "wavenumbers_cm-1": "736i 127 182 205 224 301 312 374 456 626 830 899 1028 1093 1130 1187 1251 1380 1417 1423 1437 1986 2901 2907 2950 2980 3008", "structure_Å": "C1 0.00 0.00 2.01; H2 -0.35 1.43 1.53; H3 1.00 0.14 2.46; H4 -0.76 0.21 2.79; N5 -0.19 -1.39 1.57; C6 -0.29 -2.30 2.73; H7 0.56 -2.15 3.41; H8 -1.23 -2.10 3.26; H9 -0.29 -3.35 2.39; Ru(s) -0.11 0.96 -0.02; Si(s) 0.91 -1.69 0.10; Ru(s) -1.71 -1.44 -0.08"}}, "run_times": ["a search for a fragment's poses with the learned potential PET-MAD (73 atoms): 252 s on 16 vCPUs (AMD EPYC).", "a search for a step's saddles with the learned potential PET-MAD (73 atoms): 450 s on 16 vCPUs (AMD EPYC).", "rev-vdW-DF2 search for a saddle and its ends in our DFT code, with the learned potential PET-MAD choosing the steps (73 atoms): 291 s on 16 vCPUs (AMD EPYC).", "rev-vdW-DF2 relaxation of a slab in our DFT code (64 atoms): 22 s on 16 vCPUs (AMD EPYC).", "rev-vdW-DF2 single point on a slab in our DFT code, with a search for lower electronic states, 3 runs (64 to 73 atoms): 13 to 166 s each on 16 vCPUs (AMD EPYC).", "r²SCAN+rVV10 single point on a slab in our DFT code, with a search for lower electronic states, 2 runs (64 to 73 atoms): 57 to 84 s each on 16 vCPUs (AMD EPYC).", "optB88-vdW single point on a slab in our DFT code, with a search for lower electronic states, 2 runs (64 to 73 atoms): 25 to 27 s each on 16 vCPUs (AMD EPYC).", "RPBE single point on a slab in our DFT code, with a search for lower electronic states, 2 runs (64 to 73 atoms): 15 to 34 s each on 16 vCPUs (AMD EPYC).", "searches for saddles and their ends with a learned potential, and not DFT (73 atoms): 15 s on one shared H100.", "rev-vdW-DF2 force constants of an adsorbate by finite differences in our DFT code, 2 runs (73 atoms): 198 to 241 s each on 16 vCPUs (AMD EPYC)."]}